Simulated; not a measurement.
{"formula": "BaSrZnAs2", "space_group": "Cmc2_1", "property": "Pockels effect", "method": {"name": "r²SCAN perturbation theory for χ⁽²⁾, the Raman tensors and the Born charges, and r²SCAN+rVV10 finite displacements for the vibrations at Γ, in a clamped cell at 0 K and at low optical frequency", "program": "The DFT code, with our own scripts for combining those by Veithen, Gonze and Ghosez's formula", "known_error": "In our tests on three crystals whose gaps in r²SCAN are under 1.5 eV, CdSe's r was 0.9 times the measured one, GaAs's 1.4 times, and CuCl's had the wrong sign."}, "notes": ["r is in Voigt's notation, with x, y and z along a, b and c. Symmetry gives the entries that aren't listed, and all change sign in the inverted crystal.", "Each largest value is over all polarisations of the light and directions of the field. The field's sense, which isn't given, is the one that makes r positive, and its parts' signs follow that.", "A field E changes the refractive index n by −n³rE/2."], "caution": "The crystal's structure or ground state is in some doubt; see the notes after the results.", "structure": {"cell": {"a": 4.407, "b": 17.105, "c": 7.53}, "sites": [["Ba", "4a", 0, 0.2059, 0], ["Sr", "4a", 0, 0.0292, 0.3151], ["Zn", "4a", 0, 0.4111, 0.1651], ["As", "4a", 0, 0.1594, 0.5867], ["As", "4a", 0, 0.4416, 0.5227]], "relaxed_in": "r²SCAN+rVV10", "starting_structure": "a guess, made by putting other elements into another crystal's structure, and relaxing or resizing it with learned potentials"}, "values": {"largest_r_pm_per_V": 1.16, "largest_n3r_pm_per_V": 34.2, "largest_n3r_over_the_permittivity_along_the_field_pm_per_V": 1.9, "of_the_largest_r": {"light_polarised": "along c", "field": "along c", "electrons_part_pm_per_V": -0.95, "ions_part_pm_per_V": 2.11, "clamped_permittivity_along_the_field": 18.0, "vibrations_that_give_most": [{"frequency_cm-1": 142, "part_pm_per_V": 1.44, "kinetic_energy": "75% on As and 18% on Sr"}, {"frequency_cm-1": 82, "part_pm_per_V": -0.98, "kinetic_energy": "38% on Sr, 33% on As and 22% on Ba"}, {"frequency_cm-1": 158, "part_pm_per_V": 0.95, "kinetic_energy": "53% on As and 44% on Sr"}]}, "r_pm_per_V": {"r33": 1.16, "r13": -0.91, "r51": -0.8, "r42": 0.36, "r23": -0.25}, "electrons_parts_pm_per_V": {"r33": -0.95, "r13": -0.31, "r51": -0.31, "r42": 0.59, "r23": 0.6}, "ions_parts_pm_per_V": {"r33": 2.11, "r13": -0.6, "r51": -0.49, "r42": -0.23, "r23": -0.85}, "refractive_indices_for_light_polarised": {"along a": 3.093, "along b": 3.057, "along c": 3.085}}, "ground_state": {"method": "r²SCAN+rVV10", "program": "dft", "energy_above_hull_meV_per_atom": 0, "magnetic_order": "none"}, "notes_on_the_results": {"notes": ["The electrons' response keeps r²SCAN's own gap, which is about 0.9 eV on its k-mesh, though a mesh can miss the band edges. The cell is clamped, as above its acoustic resonances, so the part that a piezoelectric strain adds is left out.", "The product n³r is largest for about the same light and field as r.", "The ratio of n³r to the clamped permittivity along the field is largest for about the same light and field as r.", "The remaining notes are on the crystal's structure and ground state.", "At its size, the gap in r²SCAN+rVV10 is typically 20 to 40% too narrow, by our tests, and can be under half the real one."]}, "run_times": {"this_property": ["r²SCAN DFPT Raman tensors and χ⁽²⁾ with their ground state (10 atoms, 75 k-points, 1,568-point k-mesh for the density and further k-points of its own for the field's response): 14 min on 16 vCPUs (AMD EPYC).", "r²SCAN+rVV10 finite-difference Γ-point phonons with their ground state (10 atoms, 80 k-points): 93 s on 16 vCPUs (AMD EPYC).", "r²SCAN DFPT permittivity and Born charges with their ground state (10 atoms, 80 k-points, 640-point k-mesh for the density and further k-points of its own for the field's response): 2.4 min on 16 vCPUs (AMD EPYC).", "Together these used 4.8 vCPU-hours."]}}